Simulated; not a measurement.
{"formula": "V5S6", "space_group": "P-31c", "property": "electric field gradients and quadrupole couplings", "method": {"name": "r²SCAN", "program": "dft", "known_error": "In our tests on 74 crystals, none a known magnet or with a U, 83 quadrupole couplings lay typically 10% from the measured ones, but small ones can be far off, and in four salts with nearly degenerate d orbitals Fe's Mössbauer splittings were mostly 1.6 to 3 times too large."}, "notes": ["The gradients are for atoms at rest. Vzz is the tensor's principal value of largest size. A coupling is the size of eQVzz/h, for the isotope's tabulated quadrupole moment Q (Stone, IAEA, INDC(NDS)-0833, 2021). A site's number counts its element's sites in the structure's order.", "The remaining notes are on the crystal's structure and ground state.", "A non-collinear magnetic order, of which none was calculated, may be lower.", "Without a U, r²SCAN can turn an insulating sulfide or selenide with moments into a metal, as r²SCAN did GaV₄S₈ in our tests, though most such metals had no gap in HSE06 either.", "r²SCAN can give a metal moments that are too large, or that the real one lacks, and can choose the wrong order.", "r²SCAN's large moments on V made several metals' volumes over 5% too large in our tests."], "caution": "Some of these results are doubtful; see the notes after them.", "values": {"sites": {"V1": {"Vzz_1e21_V_per_m2": -1.26, "asymmetry": 0.0, "Vzz_axis": "along c", "isotope": "51V", "quadrupole_coupling_size_MHz": 1.59, "highest_NQR_line_MHz": 0.34}, "V2": {"Vzz_1e21_V_per_m2": 0.82, "asymmetry": 0.0, "Vzz_axis": "along c", "isotope": "51V", "quadrupole_coupling_size_MHz": 1.03, "highest_NQR_line_MHz": 0.221}, "V3": {"Vzz_1e21_V_per_m2": 1.84, "asymmetry": 0.0, "Vzz_axis": "along c", "isotope": "51V", "quadrupole_coupling_size_MHz": 2.32, "highest_NQR_line_MHz": 0.496}, "V4": {"Vzz_1e21_V_per_m2": 1.52, "asymmetry": 0.0, "Vzz_axis": "along c", "isotope": "51V", "quadrupole_coupling_size_MHz": 1.91, "highest_NQR_line_MHz": 0.41}, "S": {"Vzz_1e21_V_per_m2": -3.19, "asymmetry": 0.25, "isotope": "33S", "quadrupole_coupling_size_MHz": 5.35, "highest_NQR_line_MHz": 2.7}}}, "structure": {"cell": {"a": 5.998, "c": 11.537}, "sites": [["V", "2a", 0, 0, 0.25], ["V", "2b", 0, 0, 0], ["V", "2c", "1/3", "2/3", 0.25], ["V", "4f", "1/3", "2/3", 0.5058], ["S", "12i", 0.0041, 0.336, 0.124]], "relaxed_in": "r²SCAN", "starting_structure": "a guess, made by putting other elements into another crystal's structure, and relaxing or resizing it with learned potentials"}, "ground_state": {"method": "r²SCAN", "program": "dft", "energy_above_hull_meV_per_atom": 0, "magnetic_order": "ferrimagnetic", "kind_of_order_is_decided_in_this_method": false}, "notes_on_the_results": {"notes": ["By Löwdin's projections, V1's d orbitals hold 3.82 electrons, and dxy + dx²−y² − (dxz + dyz)/2 − dz² is −0.03, with z along the axis of Vzz; V3's d orbitals hold 3.77 electrons, and dxy + dx²−y² − (dxz + dyz)/2 − dz² is +0.18, with z along the axis of Vzz; V4's d orbitals hold 3.77 electrons, and dxy + dx²−y² − (dxz + dyz)/2 − dz² is +0.16, with z along the axis of Vzz. These counts move charge from anions to cations, so they compare only between sites with like neighbours, and to about 0.03 electron. A positive imbalance makes Vzz more positive, but uneven p orbitals, which aren't counted, often outweigh it.", "At S, a coarser mesh of k-points may change the gradient by up to a quarter, or by 0.04 × 10²¹ V/m² where it is small.", "The gradients are those of the magnetic state, whose order, uneven filling of the orbitals or slight distortion can give a site a gradient or an asymmetry that the structure's symmetry forbids. Where it makes a site's atoms differ, the largest is given. Vzz runs from −1.26 to +0.99 at V1, from +1.31 to +1.84 at V3, from +0.15 to +1.52 at V4 and from −3.19 to −2.89 at S. An NQR line leaves out the hyperfine field of that order, which would split it.", "The remaining notes are on the crystal's structure and ground state.", "The magnetic order is undecided, since the lowest states are too close to rank with confidence.", "In its magnetic order, a distortion shifts atoms by up to 0.01 Å, which is averaged out in the structure that is given."]}, "run_times": {"this_property": ["r²SCAN single point with electric field gradients, 2 runs (22 atoms, spin-polarised): 65 s (324 k-points) and 66 s (600 k-points) on 16 vCPUs (AMD EPYC).", "r²SCAN single point (22 atoms, 294 k-points, spin-polarised): 71 s on 16 vCPUs (AMD EPYC).", "Together these used 54 vCPU-minutes."]}}